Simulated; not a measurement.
{"formula": "Ca3Au4In2Ga2", "space_group": "P-3m1", "property": "relaxed structure and formation energy", "method": {"name": "r²SCAN", "program": "our DFT code", "known_error": "On alloys and other crystals with few anions or none in our tests, it missed measured formation enthalpies by 0.05 eV per atom and volumes by 1.5% on average. Its competing phases and elements may have used any of our builds. Put on one zero, their energies agreed within 0.13 meV per atom in nine of ten, but about one magnetic run in fifty ended in another state."}, "notes": ["A learned potential took the relaxation's first steps, and DFT finished it. No distortion of lower symmetry was looked for, except any that an order of spins or orbitals brings, so the crystal may be unstable against one.", "The values with spin–orbit coupling rest on a further run, with no atom moved. All the others leave it out. In our tests on six compounds, our DFT code and VASP differed by 0.01 eV per atom on average in the coupling's effect on the formation energy.", "The hull is built from a list of measured and predicted phases of these elements, in the same method. Most of those were relaxed by a learned potential and then loosely by DFT, which in a few left the potential's cell as it was.", "In our tests the cohesive energies of 22 transition metals missed by 0.4 eV per atom on average, and a compound carries its elements' errors in proportion.", "The states at the Fermi level are averaged over about 0.1 eV.", "A label such as Ca1 counts that element's sites, in the structure's order.", "The formation energy is relative to fcc Ca, fcc Au, tetragonal In and α-Ga.", "Our list of phases has no other structure of this formula, so none was compared."], "structure": {"cell": {"a": 4.614, "c": 13.594}, "sites": [["Ca", "1a", 0, 0, 0], ["Ca", "2c", 0, 0, 0.2637], ["Au", "2d", "1/3", "2/3", 0.1312], ["Au", "2d", "1/3", "2/3", 0.6365], ["In", "2d", "1/3", "2/3", 0.4308], ["Ga", "2d", "1/3", "2/3", 0.8547]], "relaxed_in": "r²SCAN", "before_relaxation": {"source": "a calculated one from the Alexandria database", "space_group": "P-3m1", "cell": {"a": 4.665, "c": 13.697}, "sites": [["Ca", "1a", 0, 0, 0], ["Ca", "2c", 0, 0, 0.2627], ["Au", "2d", "1/3", "2/3", 0.1293], ["Au", "2d", "1/3", "2/3", 0.6377], ["In", "2d", "1/3", "2/3", 0.4298], ["Ga", "2d", "1/3", "2/3", 0.8575]]}}, "values": {"formation_energy_eV_per_atom": -0.663, "energy_above_hull_meV_per_atom": 35, "cohesive_energy_eV_per_atom": 3.43, "band_gap_eV": 0.0, "states_at_fermi_level_per_eV_per_atom": 0.46, "unenhanced_sommerfeld_coefficient_mJ_per_K2_per_mol_of_atoms": 1.09, "density_g_per_cm3": 8.46, "volume_Å3_per_atom": 22.79, "magnetic_order": "none", "formation_energy_with_spin_orbit_eV_per_atom": -0.677, "band_gap_with_spin_orbit_eV": 0.0, "states_at_fermi_level_with_spin_orbit_per_eV_per_atom": 0.47, "dimensions_of_bonding": 3, "is_polar": false, "nearest_neighbours_Å": {"Au–Ga": 2.67, "Au–In": 2.8, "Ca–Au": 2.99}, "neighbours": {"Ca1": "6 Au at 3.21 Å, 6 Ga at 3.32 Å and 2 Ca at 3.58 Å", "Ca2": "6 Au (3 at 2.99 and 3 at 3.22 Å), 3 Ga at 3.11 Å, 3 In at 3.50 Å and 1 Ca at 3.58 Å", "Au1": "3 Ga at 2.67 Å and 6 Ca (3 at 3.21 and 3 at 3.22 Å)", "Au2": "4 In (1 at 2.80 and 3 at 2.82 Å), 1 Ga at 2.97 Å and 3 Ca at 2.99 Å", "In": "4 Au (1 at 2.80 and 3 at 2.82 Å), 3 In at 3.26 Å and 3 Ca at 3.50 Å", "Ga": "4 Au (3 at 2.67 and 1 at 2.97 Å) and 6 Ca (3 at 3.11 and 3 at 3.32 Å)"}, "lowest_mixture_of_other_formulas": [{"formula": "Ca2Au3In4", "space_group": "Pnma", "share_of_atoms": 0.409, "formation_energy_eV_per_atom": -0.626, "structure_is_from": "the Materials Project"}, {"formula": "CaAuGa", "space_group": "Imm2", "share_of_atoms": 0.409, "formation_energy_eV_per_atom": -0.776, "structure_is_by_analogy": true}, {"formula": "CaAu2Ga", "space_group": "Pnma", "share_of_atoms": 0.182, "formation_energy_eV_per_atom": -0.683, "structure_is_from": "OQMD"}], "energy_above_that_mixture_meV_per_atom": 35}, "notes_on_the_results": {"notes": ["The CaAuGa in the mixture lies 7 meV per atom below a measured form, which is in space group Pnma (COD 1510615).", "No lower state came from starting with parallel spins."]}, "run_times": {"relaxation_and_ground_state": ["The learned potential PET-MAD, first guess at the structure, which DFT may not use (11 atoms): 11 s on 4 vCPUs (AMD EPYC).", "Our DFT code, r²SCAN single point, 5 runs (11 atoms): from 9 s (144 k-points, light settings) to 23 s (432 k-points) on 4 vCPUs (AMD EPYC), summing to 79 s.", "Our DFT code, r²SCAN relaxation, 2 runs (11 atoms): 13 s (192 k-points, 6 steps) and 17 s (432 k-points, 4 steps) on 16 vCPUs (AMD EPYC).", "Our DFT code, r²SCAN single point with band energies (11 atoms, 225 k-points, bands at 127 k-points): 17 s on 16 vCPUs (AMD EPYC).", "Our DFT code, r²SCAN single point with density of states (11 atoms, 144 k-points, 1,152-point k-mesh for the density of states): 14 s on 16 vCPUs (AMD EPYC).", "Our DFT code, r²SCAN+SOC single point with density of states (11 atoms, 144 k-points, 1,152-point k-mesh for the density of states): 41 s on 16 vCPUs (AMD EPYC).", "Together these used 33 vCPU-minutes."]}}